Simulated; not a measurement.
{"formula": "Pd2CuAl3", "space_group": "P4/mmm", "property": "Bader charges", "method": {"name": "r²SCAN, with Bader's analysis of the density", "program": "our DFT code", "known_error": "In our tests on over 100 crystals, our DFT code's and VASP's mean charges of an element differed by 0.01 e in the median, and by about 0.3 e at most, in perchlorates, where our DFT code's match a calculation with all the electrons."}, "notes": ["Sites are numbered by element in the order of the structure's list, and are given only where an element's atoms differ by 0.05 e or more.", "A Bader charge is not an oxidation state: in a salt it's usually smaller, and in an alloy it also counts how the atoms share the space.", "Our own script averages the atoms' charges, and gives any maximum of the density on a bond between two like atoms of a non-metal or metalloid to those atoms.", "Electrons between the atoms, as in an electride, count as an atom's unless the density has a maximum there."], "caution": "The crystal's structure or ground state is in some doubt; see the notes after the results.", "structure": {"cell": {"a": 3.036, "c": 8.972}, "sites": [["Pd", "2g", 0, 0, 0.3279], ["Cu", "1a", 0, 0, 0], ["Al", "1d", 0.5, 0.5, 0.5], ["Al", "2h", 0.5, 0.5, 0.1612]], "relaxed_in": "r²SCAN", "starting_structure": "a calculated one from the Alexandria database"}, "values": {"mean_charges_e": {"Pd": -1.91, "Cu": -1.28, "Al": 1.7}, "charges_of_unlike_sites_e": {"Al1": 1.81, "Al2": 1.64}, "mean_basin_volumes_Å3": {"Pd": 21.9, "Cu": 17.5, "Al": 7.1}}, "ground_state": {"method": "r²SCAN", "program": "our DFT code", "energy_above_hull_meV_per_atom": 25, "magnetic_order": "none"}, "notes_on_the_results": {"notes": ["The remaining notes are on the crystal's structure and ground state.", "Another structure of this formula, one from Alexandria in space group P-3m1, lies 9 meV per atom below the crystal."]}, "run_times": {"this_property": ["Our DFT code, r²SCAN single point with Bader charges (6 atoms, 1,024 k-points): 17 s on 4 vCPUs (AMD EPYC)."]}}